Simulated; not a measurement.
{"formula": "MoSe2", "space_group": "P6_3/mmc", "property": "point defect", "of": {"defect": "W on Mo's site"}, "method": {"name": "HSE06 supercell at one k-point, with the atoms held where r²SCAN+rVV10 left them after a search in PBEsol, and corrected for its size", "program": "VASP 6.6.1, with our DFT code for the band gap and the permittivities, and pydefect 0.10.1 for the correction", "known_error": "This sort of defect wasn't checked systematically, but donors' levels deeper than 0.1 eV were 0.3 eV from measured ones on average, and anion vacancies' 0.5 eV."}, "notes": ["Charges from +2 to 0 were calculated, in a supercell of 54 atoms whose images lie 9.9 Å apart. There, at one mean-value k-point, away from Γ, VASP relaxed eight defect structures with PBEsol, and then, with r²SCAN+rVV10, the best at each charge that the defect held. A relaxation stops, often at its first step in the second functional, once it is predicted to gain under 4 meV more in the first or 8 meV in the second, and that gain is counted. One that runs out of steps may have up to 50 meV left. The size correction (after Kumagai and Oba) uses a static permittivity of 6.5 to 16.3 by axis.", "VASP then ran HSE06 on one of the defect's structures and on the perfect cell, with the atoms held. Those are the states that were stable in r²SCAN or might become so, and the hybrid hasn't tested any other charge. The valence-band top is the perfect cell's highest level, moved by r²SCAN's step from its k-point to the true top, and the gap of 1.5 eV is HSE06's by our DFT code.", "Only the nearest neighbours are listed, so longer bonds may be left out.", "The remaining notes are on the crystal's structure and ground state.", "A real form can lie above another if it is made at high pressure or temperature. DFT can also misrank two forms, as r²SCAN puts rutile above anatase, and hcp Co above bcc."], "caution": "Some of these results are doubtful; see the notes after them.", "values": {"host_band_gap_eV": 1.48, "stable_charges": [0], "further_charges_may_be_stable": true, "transition_levels": []}, "structure": {"cell": {"a": 3.309, "c": 13.224}, "sites": [["Mo", "2b", 0, 0, 0.25], ["Se", "4f", "1/3", "2/3", 0.1248]], "relaxed_in": "r²SCAN+rVV10", "starting_structure": "a calculated one from the Materials Project"}, "ground_state": {"method": "r²SCAN+rVV10", "program": "our DFT code", "energy_above_hull_meV_per_atom": 6, "magnetic_order": "none"}, "notes_on_the_results": {"notes": ["The perfect crystal gains by a distortion that a defect or a carrier set off in another calculation, so it is probably unstable at 0 K, and these numbers are for the undistorted form.", "The defect is neutral at every Fermi level, with no level found in the gap. No positive state was found to be stable in the gap. No negative state was found to be stable in the gap.", "Counting from the valence-band top, the study from r²SCAN+rVV10's energies, in the same gap, has no level in the gap.", "At a charge of 0, it has 6 Se at 2.53 Å, where Mo had 6 Se at 2.53 Å.", "Where W has a partly filled d or f shell, its levels are less sure, since its structures and spins are r²SCAN's, and a hybrid too can misplace such a shell. No run was made at a negative charge, since the search stops where PBEsol shows no level of the defect's own for more electrons, so such a state isn't ruled out.", "The remaining notes are on the crystal's structure and ground state.", "The crystal lies 6 meV per atom above another structure of this formula, one from the Materials Project in space group R3m.", "At its size, the gap in r²SCAN+rVV10 is typically 20 to 40% too narrow, by our tests, and can be under half the real one."]}, "run_times": {"this_property": ["Our DFT code, r²SCAN single point, 2 runs (6 atoms): 4 s (98 k-points) and 5 s (363 k-points) on 4 vCPUs (Intel Xeon).", "Our DFT code, r²SCAN single point with band energies, 4 runs (6 atoms): from 3 s (98 k-points, bands at 22 k-points) to 7 s (98 k-points, bands at 70 k-points) on 4 vCPUs, summing to 19 s.", "Our DFT code, HSE06 single point with band energies (6 atoms, 128 k-points, bands at 3 k-points): 32 s on 16 vCPUs (AMD EPYC).", "Our DFT code, r²SCAN DFPT Γ-point phonons, permittivity and Born charges with their ground state (6 atoms, 128 k-points, 128-point k-mesh for the density and further k-points of its own for the field's response): 53 s on 4 vCPUs (AMD EPYC).", "pydefect, finite-size charge corrections, 3 runs: 2 s each on 4 vCPUs (AMD EPYC), summing to 6 s.", "Its runs, timed or not, include those on the perfect crystal, and the semilocal search for the defect's structures."]}}